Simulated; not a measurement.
{"formula": "Sr2ZnGaN", "space_group": "P2_1/m", "property": "magnetic moments under pressure", "method": {"name": "r²SCAN, from cells of slightly less and more volume with the shape and atoms relaxed, at 0 K", "program": "dft", "known_error": "In our tests of r²SCAN on three strongly magnetic metals, the net moment's fall with pressure was within 12% of the measured one in two of them, but three times too small in YFe₂, and in 29 crystals whose d ln m/d ln V was 1 or more, another meta-GGA found no magnetic order in half, and typically differed by a factor of two in the rest."}, "caution": "The crystal's structure or ground state is in some doubt; see the notes after the results.", "values": {"log_moment_slope_with_log_volume": 0.14, "hydrostatic_bulk_modulus_GPa": 42.3}, "structure": {"cell": {"a": 7.441, "b": 3.857, "c": 8.884, "beta": 110.6}, "sites": [["Sr", "2e", 0.182, 0.25, 0.3753], ["Sr", "2e", 0.1906, 0.25, 0.971], ["Zn", "2e", 0.5523, 0.25, 0.7432], ["Ga", "2e", 0.6857, 0.25, 0.2911], ["N", "2e", 0.8278, 0.25, 0.8272]], "relaxed_in": "r²SCAN", "starting_structure": "a calculated one from the Alexandria database"}, "ground_state": {"method": "r²SCAN", "program": "dft", "energy_above_hull_meV_per_atom": 84, "magnetic_order": "antiferromagnetic"}, "notes_on_the_results": {"notes": ["With 2% less and more volume (steps of 0.02 in ln V), and the shape and atoms relaxed, in the same magnetic order, the pressure changes by +0.88 and −0.81 GPa, which is a bulk modulus of 42.3 GPa. Each 1% of volume changes a by 0.32%, b by 0.22% and c by 0.56%, and the angles too.", "The integral of the spin density's size, which is 0.15 μB per atom, changes by −0.40% when squeezed and by +0.17% when stretched, so d ln m/d ln V is 0.14.", "The remaining notes are on the crystal's structure and ground state.", "Only some starts reach its moments, and DFT often gives such a metal moments that the real one lacks, so this one's may not be real.", "In its magnetic order, a distortion strains the crystal by up to 0.4% and shifts atoms by up to 0.01 Å, which is averaged out in the structure that is given."]}, "run_times": {"this_property": ["r²SCAN relaxation in a fixed cell, 11 runs (20 atoms, 210 k-points, spin-polarised): from 80 s (3 steps) to 5.3 min (4 steps) on 16 vCPUs, summing to 36 min."]}}